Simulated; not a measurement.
{"formula": "Zr2Co", "space_group": "I4/mcm", "property": "electric field gradients and quadrupole couplings", "method": {"name": "r²SCAN", "program": "dft", "known_error": "In our tests on 74 crystals, none a known magnet or with a U, 83 quadrupole couplings lay typically 10% from the measured ones, but small ones can be far off, and in four salts with nearly degenerate d orbitals Fe's Mössbauer splittings were mostly 1.6 to 3 times too large."}, "notes": ["The gradients are for atoms at rest. Vzz is the tensor's principal value of largest size. A coupling is the size of eQVzz/h, for the isotope's tabulated quadrupole moment Q (Stone, IAEA, INDC(NDS)-0833, 2021).", "The remaining notes are on the crystal's structure and ground state.", "r²SCAN puts the magnetic metals Cr, Fe and Co too low in energy beside many of their compounds, so one that has been made can seem unstable, most of all where that element is among its competing phases.", "r²SCAN can give a metal moments that are too large, or that the real one lacks, and can choose the wrong order."], "caution": "Some of these results are doubtful; see the notes after them.", "structure": {"cell": {"a": 6.318, "c": 5.598}, "sites": [["Zr", "8h", 0.1752, 0.6752, 0], ["Co", "4a", 0, 0, 0.25]], "relaxed_in": "r²SCAN", "starting_structure": "a measured one from the Crystallography Open Database"}, "values": {"sites": {"Zr": {"Vzz_1e21_V_per_m2": 9.08, "asymmetry": 0.77, "isotope": "91Zr", "quadrupole_coupling_size_MHz": 38.7, "highest_NQR_line_MHz": 10.6}, "Co": {"Vzz_1e21_V_per_m2": -2.29, "asymmetry": 0.13, "Vzz_axis": "along c (towards a neighbouring Co)", "isotope": "59Co", "quadrupole_coupling_size_MHz": 23.3, "highest_NQR_line_MHz": 4.99}}}, "ground_state": {"method": "r²SCAN", "program": "dft", "energy_above_hull_meV_per_atom": 46, "magnetic_order": "antiferromagnetic"}, "notes_on_the_results": {"notes": ["By Löwdin's projections, Co's d orbitals hold 7.87 electrons, and dxy + dx²−y² − (dxz + dyz)/2 − dz² is +0.02, with z along the axis of Vzz. These counts move charge from anions to cations, so they compare only between sites with like neighbours, and to about 0.03 electron. A positive imbalance makes Vzz more positive, but uneven p orbitals, which aren't counted, often outweigh it.", "At Zr, a coarser mesh of k-points may change the gradient by up to a quarter, or by 0.04 × 10²¹ V/m² where it is small.", "The gradients are those of the magnetic state, whose order, uneven filling of the orbitals or slight distortion can give a site a gradient or an asymmetry that the structure's symmetry forbids. Where it makes a site's atoms differ, the largest is given. Vzz runs from +8.26 to +9.08 at Zr. An NQR line leaves out the hyperfine field of that order, which would split it.", "The remaining notes are on the crystal's structure and ground state.", "Learned potentials relaxed some other structures of this formula and put them higher, and DFT didn't calculate them, so one may still be lower.", "In its magnetic order, a distortion strains the crystal by up to 0.2%, which is averaged out in the structure that is given."]}, "run_times": {"this_property": ["r²SCAN single point with electric field gradients, 2 runs (12 atoms, spin-polarised): 27 s (384 k-points) and 45 s (864 k-points) on 16 vCPUs (AMD EPYC).", "r²SCAN single point (12 atoms, 384 k-points, spin-polarised): 27 s on 16 vCPUs (AMD EPYC).", "Together these used 26 vCPU-minutes."]}}